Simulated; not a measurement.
{"formula": "Ca3Th2PuP6", "space_group": "C2/m", "property": "a calculation that gave no result", "of": {"calculation": "an absorption spectrum", "settings": {"gap": "HSE06", "wavelength": 589, "thickness": 500}}, "method": {"name": "an absorption spectrum, for the crystal as relaxed in r²SCAN+rVV10", "program": "dft"}, "notes": ["The remaining notes are on the crystal's structure and ground state.", "A partly filled 5f shell has several states in r²SCAN, and a calculation can end in one that is up to 0.1 eV per atom above the lowest, with another gap and another ranking of the magnetic orders.", "With spin–orbit coupling a gap in r²SCAN+rVV10 is usually too narrow, so it needn't be nearer the real one than the gap without.", "r²SCAN+rVV10 can choose the wrong magnetic order, or give one to a crystal that really has none."], "caution": "The crystal's structure or ground state is in some doubt; see the notes after the results.", "structure": {"cell": {"a": 7.193, "b": 12.429, "c": 7.102, "beta": 109.63}, "sites": [["Ca", "2a", 0, 0, 0], ["Ca", "4g", 0, 0.3326, 0], ["Th", "4h", 0, 0.1661, 0.5], ["Pu", "2d", 0, 0.5, 0.5], ["P", "4i", 0.252, 0, 0.7366], ["P", "8j", 0.2424, 0.337, 0.7369]], "relaxed_in": "r²SCAN+rVV10", "starting_structure": "a calculated one from the Alexandria database"}, "ground_state": {"method": "r²SCAN+rVV10", "program": "dft", "energy_above_hull_meV_per_atom": 12, "magnetic_order": "antiferromagnetic"}, "notes_on_the_results": {"notes": ["The electrons settled in another state when the spectrum was calculated.", "The remaining notes are on the crystal's structure and ground state.", "The ground state's moments on plutonium are the spins alone, without the orbital moments that spin–orbit coupling brings. The real moments on plutonium, and their order, may be quite different, or they may vanish.", "In r²SCAN+rVV10, a gap as narrow as this crystal's is often half the real one, or less."]}, "run_times": {"this_calculation": ["r²SCAN+rVV10 single point with independent-particle optics (24 atoms, 80 k-points, 1 k-point for the optics, 138 empty bands, spin-polarised): 11 min on 16 vCPUs (Intel Xeon)."]}}